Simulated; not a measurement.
{"title": "First ligand exchange, on α-cristobalite SiO₂(101) with 4.9 NH₂ per nm²: SiCl₄ binds at N–H and loses Cl as HCl", "sort": "first ligand exchange", "process": "Steps of this sort occur in a precursor's half-cycle of atomic layer deposition. These molecules and this surface are one of many combinations that were calculated for comparison, and need not be a working process.", "equation": "N–H* + SiCl₄ → N–SiCl₃* + HCl", "notation": "A star marks what is bound to the surface.", "surface": "α-cristobalite SiO₂(101) with 4.9 NH₂ per nm²", "molecules": ["SiCl₄, silicon tetrachloride", "HCl, hydrogen chloride"], "series": [{"series": "on several surfaces: SiCl₄ binds at X–H and loses Cl as HCl", "what_changes": "the surface", "here": "α-cristobalite SiO₂(101) with 4.9 NH₂ per nm²"}, {"series": "on α-cristobalite SiO₂(101) with 4.9 NH₂ per nm²: MCl₄ binds at N–H and loses Cl as HCl", "what_changes": "the central atom M", "here": "Si"}, {"series": "on α-cristobalite SiO₂(101) with 4.9 NH₂ per nm²: a precursor of Si binds at N–H and loses Cl as HCl", "what_changes": "the rest of the precursor", "here": "SiCl₄"}], "method": {"slab": "The slab was cut from the bulk crystal, with two sheets of tetrahedra. Its lowest layers are held at the bulk's places, and their cut bonds are capped with H. Its top was annealed with the learned potential PET-MAD-S 1.6, and r²SCAN+rVV10 then chose among several forms. The cell has r²SCAN+rVV10's own lattice constants. Its top sheet keeps the crystal's tilts. In r²SCAN+rVV10 another pattern of tilts is lower, by 9 meV for each NH₂. For this record DFT relaxed all but the 40 held atoms of the slab's 120 (Si₃₂N₈H₂₄O₅₆), in a periodic cell of 12.86 by 12.86 Å at 99° (1.63 nm²) that is 27.5 Å high. Any DFT that went into making the slab beforehand, as for its lattice constants, was done in our DFT code, another plane-wave PAW code.", "dft": "Plane-wave PAW DFT in VASP 6.6.1, with a cutoff of 500 eV, the Γ point alone, Gaussian smearing of 0.01 eV and a dipole correction. Each gas is one molecule in a box, at the same cutoff. The PAW datasets are VASP's Cl_h, H_GW, N_GW_new, O_GW_new and Si, whose projectors are applied in real space on slabs. Structures were converged on r²SCAN+rVV10's own forces, to 0.03 eV/Å unless a doubt says otherwise, by our optimiser, in which a learned potential only chooses the next point. Each energy is then a single point from a fresh start, with its total moment held at a whole number. Where a closed shell on a slab had orbitals that polarise easily, or a narrow gap, a start with opposed moments was tried too, and a triplet if that won, if the gap was narrow or, in r²SCAN+rVV10, if one atom had filled and empty levels close together. A molecule with a small gap was tried at other total moments. Other methods began from r²SCAN+rVV10's moments, and on a slab kept an open shell's total. The lowest state is given, and that search can miss a lower one. The values in HSE06-D3(BJ), rev-vdW-DF2 and RPBE are such single points on r²SCAN+rVV10's structures, and not those methods' own minima or saddles. RPBE has no dispersion term, so can put a state that dispersion binds, as it does a large adsorbed molecule, far too high. Short launches in RPBE start each run, seed its spins, and print the charges of r²SCAN+rVV10's orbitals, which they then hold still. Their energies and forces, of which VASP can warn, aren't used.", "search": "Paths were searched with the potential PET-MAD (PET-MAD-S 1.6, learned from r²SCAN without spin), with D3(BJ) added. From 12 choices of reacting atoms it relaxed 288 poses with the bonds half made, tried to climb from 34 of them to saddles, and drove the bonds from 20 other starts, and found 36 paths, repeats included. The choices were of these sorts: at an NH₂ bonded to one Si, with that group's own hydrogen; at an NH₂ bonded to one Si, with the proton brought to an NH₂ bonded to one Si. A second learned potential made 184 further searches for saddles and relaxed 200 poses of the adsorbed gas. The path that is given began as the second potential's proposal. 9 of the lowest paths were then tried in DFT. The record gives one that runs downhill from the gas if there is one, and otherwise the lowest, preferring those without side reactions. Each saddle has a negative curvature in DFT, and was followed down on both sides. A lower path, or another reaction altogether, may exist. Any barrier between the gas and the path's start wasn't searched for in DFT.", "clusters": "A value “on a cluster” is the slab's in HSE06-D3(BJ), plus the named method's less HSE06-D3(BJ)'s on H10Cl4N2Si3, which is cut from each structure around the reacting atoms, with H on its 6 cut bonds. A gas is its own cluster. Those runs are PySCF's, all-electron and scalar-relativistic (X2C), with density fitting and no counterpoise correction. The functionals are in x2c-TZVPPall with added diffuse functions, and the VV10 and rVV10 terms are evaluated on densities that were converged without them. CCSD(T) is on restricted Hartree–Fock orbitals in x2c-TZVPPall, with a frozen core, and without the empty natural orbitals that MP2 and HSE06 hardly fill. MP2 adds those orbitals and the step to x2c-QZVPPall with diffuse functions, without extrapolating. Whatever the cluster leaves out, such as most of a molecule's binding by dispersion, stays the hybrid's. As a test of the cut, the change from r²SCAN+rVV10 to HSE06-D3(BJ) in the barrier differs by 0.01 eV between cluster and slab, or 2% of that value. In six other cases, ωB97M-V's values on a cluster lay a mean 0.07 eV (6%) from its values on the whole slab in our DFT code, mostly binding more, and 0.19 eV (25%) for one adsorption.", "zero_point_terms": "They are harmonic, from the vibrations of 13 atoms at and around the reacting bonds, with all the others held. Each is for r²SCAN+rVV10's own states, and needn't suit a method whose value is between others. DFT's are from central differences of 0.03 Å, which soften the turning of an X–H, so that a free H₂'s or HF's reads up to about 200i cm⁻¹. "}, "known_errors": ["This sort of step missed our check against measurements. Against 4 measured apparent activation energies, of silanes with silica's OH and of water with Al–CH₃, with zero-point terms added, r²SCAN+rVV10 was off by 0.27 eV on average (31% of their mean size), and too low in 2. On the same structures the error was 0.26 eV (30%) in HSE06-D3(BJ), 0.28 eV (33%) in rev-vdW-DF2, 0.48 eV (56%) in RPBE. Of 5 differences over 0.3 eV between those cases, r²SCAN+rVV10 had the right sign in 3, and was off by 0.45 eV (55%) on average. One reference was measured in supercritical CO₂, and one is our slope through two measured rates. No barrier of a metal precursor, or on a nitride, was checked. As a rough test of energies, one molecule's ligand exchanges in r²SCAN+rVV10 released this share of a whole cycle's measured heat, which includes the film's condensation: 72% for Al₂O₃. These checks, and any counts of repeated searches, are from calculations in our DFT code, another code. On our DFT code's structures for 81 cases, VASP's barriers and energies differed from that code's by a mean 0.016 eV in r²SCAN+rVV10 (1.4% of their mean size), by 0.009 eV or less in HSE06-D3(BJ) and RPBE (under 1%), and by 0.031 eV in rev-vdW-DF2 (3%). In the 38 quickest of 64 cases that were repeated whole, r²SCAN+rVV10's values differed by a median 0.013 eV (1%). But three of those searches ended with another path or site, and had values up to fourfold, or 1.5 eV, apart.", "In 97 random steps of this kind, searched with one potential, a second search with twice the tries found a path more than 0.1 eV lower, or one with no barrier, in 16, where barriers averaged 0.9 eV. Three slower ones hadn't ended, and neither search can find a mechanism that wasn't among its routes.", "In our DFT code, a finer k-mesh moved barriers and reaction energies by under 0.01 eV on average (under 1%), and by 0.17 eV at most.", "Energies are electronic ones, extrapolated to no smearing, with no zero-point, thermal or entropy terms and no spin–orbit coupling. They hold for this slab and coverage, and the slab's size wasn't varied for this case."], "reacting_bonds": {"site_and_mechanism": "at an NH₂ bonded to one Si, with the proton brought to an NH₂ bonded to one Si (as the search began, since a pair that it drew together doesn't meet on the path)", "bonds_to_form": ["Si121–N112"], "bonds_to_break": ["N112–H120", "Si121–Cl123"], "pairs_that_the_search_drew_together": ["H120–Cl123", "H120–N100"]}, "outcome": "Two saddles were found on the path. The path's largest rise is from the path's start to the products apart.", "values": [{"quantity": "barrier", "definition": "The energy of saddle 1 less that of the path's start. It's the path's largest rise from a minimum to a later saddle. In ωB97M-V on a cluster, another of the path's saddles or minima gives a larger value, which is the one given.", "eV": {"r²SCAN+rVV10": 0.28, "CCSD(T) on a cluster": 0.29, "HSE06-D3(BJ)": 0.29, "rev-vdW-DF2": 0.28, "RPBE": 0.27, "ωB97M-V on a cluster": 0.31}, "agreement": "The slab's 3 methods with dispersion span 0.01 eV, or 4% of r²SCAN+rVV10's value.", "zero_point_term_to_add_eV": {"r²SCAN+rVV10": -0.05}}, {"quantity": "saddle's energy from the gas", "definition": "The energy of saddle 1 less that of the reactants apart. It's negative where the saddle lies below the gas's level. In ωB97M-V on a cluster, another of the path's saddles or minima gives a larger value, which is the one given.", "eV": {"r²SCAN+rVV10": -0.14, "CCSD(T) on a cluster": -0.12, "HSE06-D3(BJ)": -0.24, "rev-vdW-DF2": -0.12, "RPBE": 0.94, "ωB97M-V on a cluster": -0.17}, "agreement": "The slab's 3 methods with dispersion agree on the sign, and span 0.12 eV, or 86% of r²SCAN+rVV10's value. RPBE, without dispersion, has the opposite sign to r²SCAN+rVV10.", "zero_point_term_to_add_eV": {"r²SCAN+rVV10": 0.02}}, {"quantity": "reverse barrier", "definition": "The energy of saddle 1 less that of the path's end. It's the largest such rise on the way back from the path's end. In ωB97M-V on a cluster, another of the path's saddles or minima gives a larger value, which is the one given.", "eV": {"r²SCAN+rVV10": 0.18, "CCSD(T) on a cluster": 0.29, "HSE06-D3(BJ)": 0.18, "rev-vdW-DF2": 0.13, "RPBE": 0.26, "ωB97M-V on a cluster": 0.24}, "agreement": "The slab's 3 methods with dispersion span 0.05 eV, or 28% of r²SCAN+rVV10's value.", "zero_point_term_to_add_eV": {"r²SCAN+rVV10": 0.09}}, {"quantity": "largest rise", "definition": "Each method's own largest rise from one state to a later one, between the reactants and the products, among the states that it calculated. In r²SCAN+rVV10 it's from the path's start to the products apart.", "eV": {"r²SCAN+rVV10": 0.33, "CCSD(T) on a cluster": 0.29, "HSE06-D3(BJ)": 0.31, "rev-vdW-DF2": 0.35, "RPBE": 0.94, "ωB97M-V on a cluster": 0.31}, "agreement": "The slab's 3 methods with dispersion span 0.04 eV, or 12% of r²SCAN+rVV10's value.", "zero_point_term_to_add_eV": {"r²SCAN+rVV10": -0.21}}, {"quantity": "adsorption energy"}, {"quantity": "reaction energy", "definition": "The energy of the products apart less that of the reactants apart. It's negative where the step releases energy. The surface after was relaxed from this path's end, and may not be in its lowest form.", "eV": {"r²SCAN+rVV10": -0.09, "CCSD(T) on a cluster": -0.26, "HSE06-D3(BJ)": -0.22, "rev-vdW-DF2": -0.05, "RPBE": 0.37, "ωB97M-V on a cluster": -0.24}, "agreement": "The slab's 3 methods with dispersion agree on the sign, and span 0.17 eV. RPBE, without dispersion, has the opposite sign to r²SCAN+rVV10.", "zero_point_term_to_add_eV": {"r²SCAN+rVV10": -0.14}}, {"quantity": "reaction energy to the lowest product found", "definition": "The same equation's energy, to the lowest product of a separate search over sites and conformers, which a learned potential proposed and DFT relaxed. No path to that product was calculated. This case's series take this value. Its route or site, before it relaxed: at an NH₂ bonded to one Si, with the proton brought to an NH₂ bonded to one Si. In it N99 is bonded to H103, Si121 and Si75; N112 is bonded to H120, H116 and Si84; Si121 is bonded to N99, Cl125, Cl124 and Cl123. It's the lower of the two in r²SCAN+rVV10, but in RPBE the product of the plain reaction energy lies lower.", "eV": {"r²SCAN+rVV10": -0.2, "HSE06-D3(BJ)": -0.31, "rev-vdW-DF2": -0.17, "RPBE": 0.4}, "agreement": "The slab's 3 methods with dispersion agree on the sign, and span 0.14 eV, or 70% of r²SCAN+rVV10's value. RPBE, without dispersion, has the opposite sign to r²SCAN+rVV10."}, {"quantity": "reaction energy before anything leaves", "definition": "The energy of the path's end less that of the reactants apart.", "eV": {"r²SCAN+rVV10": -0.32, "CCSD(T) on a cluster": -0.42, "HSE06-D3(BJ)": -0.42, "rev-vdW-DF2": -0.25, "RPBE": 0.68, "ωB97M-V on a cluster": -0.41}, "agreement": "The slab's 3 methods with dispersion agree on the sign, and span 0.17 eV, or 53% of r²SCAN+rVV10's value. RPBE, without dispersion, has the opposite sign to r²SCAN+rVV10.", "zero_point_term_to_add_eV": {"r²SCAN+rVV10": -0.06}}, {"quantity": "desorption energy of what leaves", "definition": "The energy of the products apart less that of the path's end. It includes the surface's relaxation afterwards, and no barrier to it was searched for.", "eV": {"r²SCAN+rVV10": 0.23, "CCSD(T) on a cluster": 0.15, "HSE06-D3(BJ)": 0.2, "rev-vdW-DF2": 0.2, "RPBE": -0.32, "ωB97M-V on a cluster": 0.17}, "agreement": "The slab's 3 methods with dispersion agree on the sign, and span 0.03 eV, or 13% of r²SCAN+rVV10's value. RPBE, without dispersion, has the opposite sign to r²SCAN+rVV10.", "zero_point_term_to_add_eV": {"r²SCAN+rVV10": -0.07}}], "rate_constants": {"about": "log₁₀ of rates in s⁻¹ over one saddle at one site, by harmonic transition-state theory. Each takes its method's energies, and r²SCAN+rVV10's quantum vibrations of the atoms that the zero-point terms cover, with those under 50 cm⁻¹ raised to that. The spread is that of the methods with dispersion. It isn't the whole error, since tunnelling, other paths, anharmonic motion and the other atoms' entropy are left out. None is given where a barrier is too low for the theory, or from a molecule that the method binds by under 3kT. They haven't been checked against measurements, and aren't rates of growth or etching.", "tables": [{"of": "From the gas over saddle 1. It's for a free site and an ideal gas at 1 Torr, and holds while adsorbed molecules mostly desorb again. None is given where they would mostly fill the site. In ωB97M-V on a cluster another saddle or minimum gives a larger rise, so there the step is probably slower.", "rates": [{"celsius": 100, "log10_per_second": {"r²SCAN+rVV10": 1.9, "CCSD(T) on a cluster": 1.6, "HSE06-D3(BJ)": 3.2, "rev-vdW-DF2": 1.5, "RPBE": -12.7, "ωB97M-V on a cluster": 2.7}, "spread_in_decades": 1.7}, {"celsius": 200, "log10_per_second": {"r²SCAN+rVV10": 1.6, "CCSD(T) on a cluster": 1.4, "HSE06-D3(BJ)": 2.7, "rev-vdW-DF2": 1.3, "RPBE": -9.9, "ωB97M-V on a cluster": 2.3}, "spread_in_decades": 1.4}, {"celsius": 300, "log10_per_second": {"r²SCAN+rVV10": 1.5, "CCSD(T) on a cluster": 1.3, "HSE06-D3(BJ)": 2.3, "rev-vdW-DF2": 1.2, "RPBE": -8.0, "ωB97M-V on a cluster": 2.0}, "spread_in_decades": 1.1}, {"celsius": 400, "log10_per_second": {"r²SCAN+rVV10": 1.4, "CCSD(T) on a cluster": 1.2, "HSE06-D3(BJ)": 2.1, "rev-vdW-DF2": 1.2, "RPBE": -6.7, "ωB97M-V on a cluster": 1.8}, "spread_in_decades": 0.9}]}, {"of": "From the path's start over saddle 1. The molecule can desorb instead, so this doesn't rank gases by how readily they react. In ωB97M-V on a cluster another saddle or minimum gives a larger rise, so there the step is probably slower.", "rates": [{"celsius": 100, "log10_per_second": {"r²SCAN+rVV10": 9.6, "CCSD(T) on a cluster": 9.4, "HSE06-D3(BJ)": 9.4, "rev-vdW-DF2": 9.5, "RPBE": null, "ωB97M-V on a cluster": 9.5}, "spread_in_decades": 0.2}, {"celsius": 200, "log10_per_second": {"r²SCAN+rVV10": 10.3, "CCSD(T) on a cluster": 10.1, "HSE06-D3(BJ)": 10.2, "rev-vdW-DF2": 10.2, "RPBE": null, "ωB97M-V on a cluster": 10.2}, "spread_in_decades": 0.2}, {"celsius": 300, "log10_per_second": {"r²SCAN+rVV10": 10.8, "CCSD(T) on a cluster": 10.6, "HSE06-D3(BJ)": 10.7, "rev-vdW-DF2": 10.7, "RPBE": null, "ωB97M-V on a cluster": 10.7}, "spread_in_decades": 0.2}, {"celsius": 400, "log10_per_second": {"r²SCAN+rVV10": 11.1, "CCSD(T) on a cluster": 11.0, "HSE06-D3(BJ)": 11.0, "rev-vdW-DF2": 11.0, "RPBE": null, "ωB97M-V on a cluster": 11.0}, "spread_in_decades": 0.1}]}, {"of": "Backwards from the path's end over saddle 1. The molecule can desorb instead, so this doesn't rank gases by how readily they react. In ωB97M-V on a cluster another saddle or minimum gives a larger rise, so there the step is probably slower.", "rates": [{"celsius": 100, "log10_per_second": {"r²SCAN+rVV10": 8.4, "CCSD(T) on a cluster": null, "HSE06-D3(BJ)": 8.5, "rev-vdW-DF2": 9.1, "RPBE": null, "ωB97M-V on a cluster": 8.0}}, {"celsius": 200, "log10_per_second": {"r²SCAN+rVV10": 9.1, "CCSD(T) on a cluster": null, "HSE06-D3(BJ)": 9.2, "rev-vdW-DF2": null, "RPBE": null, "ωB97M-V on a cluster": null}}, {"celsius": 300, "log10_per_second": {"r²SCAN+rVV10": 9.6, "CCSD(T) on a cluster": null, "HSE06-D3(BJ)": null, "rev-vdW-DF2": null, "RPBE": null, "ωB97M-V on a cluster": null}}]}]}, "notes": ["HSE06-D3(BJ)'s exact exchange is on VASP's coarser grid (PRECFOCK = Fast). "], "states": {"about": "All of these are r²SCAN+rVV10's, unless a key names another method. An atom's number is its place in the cell, and a bonded neighbour is any atom within about 1.3 times the sum of the covalent radii, which at a saddle can be a mere contact. Energies count from the surface before the step, with any arriving gas far away. An imaginary wavenumber is from DFT's curvature along a direction that the optimiser's model gave, so its size is roughly a lower limit. Stiff vibrations are the harmonic ones above 1300 cm⁻¹, of the atoms around the reacting bonds alone. A slab's gap and edges are those of the whole thin slab at its k-points, surface states and underside included, so they aren't the material's own. Where a molecule has no bound empty level, its LUMO is a state of its box. The dipole is the whole cell's, and is positive where its positive end is on top. Bader's charges are from VASP's smooth valence density, in basins that critic2 found, and in tests lay up to 0.23 e from those of our DFT code (about 6% of Si's, and 10% of H's). ", "in_order": [{"state": "the surface before the step", "is": "a minimum", "lengths_Å": {"N112–H120": 1.01, "H120–N100": 3.89}, "stiff_vibrations_per_cm": [1560, 1595, 3431, 3467, 3577, 3613], "bonded_neighbours_Å": {"N100": "H108 1.01, H104 1.02, Si76 1.71", "N112": "H120 1.01, H116 1.02, Si84 1.71", "H120": "N112 1.01"}, "bader_charges_e": {"N100": -1.69, "N112": -1.68, "H120": 0.44}, "gap_eV": {"r²SCAN+rVV10": 5.43, "HSE06-D3(BJ)": 6.01}, "band_edges_from_the_vacuum_eV": {"r²SCAN+rVV10": {"highest_filled": -5.93, "lowest_empty": -0.5}, "HSE06-D3(BJ)": {"highest_filled": -6.71, "lowest_empty": -0.71}}, "dipole_e_Å": 1.29}, {"state": "the arriving gas", "is": "a molecule of SiCl₄", "lengths_Å": {"Si121–Cl123": 2.02}, "bonded_neighbours_Å": {"Si121": "Cl123 2.02, Cl125 2.02, Cl124 2.02, Cl122 2.02", "Cl123": "Si121 2.02"}, "bader_charges_e": {"Si121": 2.91, "Cl123": -0.73}, "homo_lumo_gap_eV": {"r²SCAN+rVV10": 7.12, "HSE06-D3(BJ)": 7.92}}, {"state": "the path's start", "is": "a minimum", "energy_eV": -0.42, "lengths_Å": {"Si121–N112": 1.88, "N112–H120": 1.03, "Si121–Cl123": 2.23, "H120–Cl123": 2.47, "H120–N100": 2.34}, "stiff_vibrations_per_cm": [1573, 1583, 3039, 3225, 3463, 3563], "bonded_neighbours_Å": {"N100": "H104 1.01, H108 1.02, Si76 1.71", "N112": "H120 1.03, H116 1.05, Si84 1.81, Si121 1.88", "H120": "N112 1.03", "Si121": "N112 1.88, Cl122 2.06, Cl125 2.08, Cl124 2.20, Cl123 2.23", "Cl123": "Si121 2.23"}, "bader_charges_e": {"N100": -1.71, "N112": -1.82, "H120": 0.53, "Si121": 2.89, "Cl123": -0.76, "sum over the atoms from the gas": -0.09}, "gap_eV": {"r²SCAN+rVV10": 5.24, "HSE06-D3(BJ)": 6.1}, "dipole_e_Å": 0.15}, {"state": "saddle 1", "is": "a saddle", "energy_eV": -0.14, "lengths_Å": {"Si121–N112": 1.82, "N112–H120": 1.05, "Si121–Cl123": 2.88, "H120–Cl123": 2.07, "H120–N100": 2.76}, "angles_deg": {"H120–N112–Si121": 102, "Cl123–Si121–N112": 72}, "stiff_vibrations_per_cm": [1530, 1573, 2907, 2972, 3463, 3590], "bonded_neighbours_Å": {"N100": "H104 1.01, H108 1.02, Si76 1.69", "N112": "H116 1.05, H120 1.05, Si84 1.81, Si121 1.82", "H120": "N112 1.05", "Si121": "N112 1.82, Cl122 2.02, Cl125 2.02, Cl124 2.08", "Cl123": "none"}, "bader_charges_e": {"N100": -1.71, "N112": -1.87, "H120": 0.55, "Si121": 2.91, "Cl123": -0.75}, "gap_eV": {"r²SCAN+rVV10": 4.68, "HSE06-D3(BJ)": 5.44}, "dipole_e_Å": 0.26}, {"state": "intermediate 1", "is": "a minimum", "energy_eV": -0.26, "lengths_Å": {"Si121–N112": 1.79, "N112–H120": 1.14, "Si121–Cl123": 3.45, "H120–Cl123": 1.78, "H120–N100": 3.29}}, {"state": "saddle 2", "is": "a saddle", "energy_eV": -0.24, "lengths_Å": {"Si121–N112": 1.76, "N112–H120": 1.34, "Si121–Cl123": 3.46, "H120–Cl123": 1.54, "H120–N100": 3.3}, "angles_deg": {"H120–N112–Si121": 100, "Cl123–Si121–N112": 56}, "imaginary_wavenumber_per_cm": 461, "stiff_vibrations_per_cm": [1576, 3205, 3474, 3603], "bonded_neighbours_Å": {"N100": "H104 1.01, H108 1.01, Si76 1.68", "N112": "H116 1.04, H120 1.34, Si121 1.76, Si84 1.78", "H120": "N112 1.34, Cl123 1.54", "Si121": "N112 1.76, Cl125 2.02, Cl122 2.02, Cl124 2.03", "Cl123": "H120 1.54"}, "bader_charges_e": {"N100": -1.74, "N112": -1.9, "H120": 0.45, "Si121": 2.94, "Cl123": -0.62}, "gap_eV": {"r²SCAN+rVV10": 5.04, "HSE06-D3(BJ)": 5.81}, "dipole_e_Å": 0.55}, {"state": "the path's end", "is": "a minimum", "energy_eV": -0.32, "lengths_Å": {"Si121–N112": 1.71, "N112–H120": 2.0, "Si121–Cl123": 3.64, "H120–Cl123": 1.31, "H120–N100": 2.95}, "stiff_vibrations_per_cm": [1567, 2462, 3336, 3522, 3609], "bonded_neighbours_Å": {"N100": "H104 1.01, H108 1.01, Si76 1.69", "N112": "H116 1.03, Si121 1.71, Si84 1.74", "H120": "Cl123 1.31", "Si121": "N112 1.71, Cl125 2.03, Cl122 2.03, Cl124 2.04", "Cl123": "H120 1.31"}, "bader_charges_e": {"N100": -1.67, "N112": -1.98, "H120": 0.37, "Si121": 2.94, "Cl123": -0.41}, "gap_eV": {"r²SCAN+rVV10": 5.33, "HSE06-D3(BJ)": 6.07}, "dipole_e_Å": 0.67}, {"state": "the surface after the step", "is": "a minimum", "lengths_Å": {"Si121–N112": 1.67}, "stiff_vibrations_per_cm": [1576, 3483, 3486, 3593], "bonded_neighbours_Å": {"N100": "H104 1.01, H108 1.02, Si76 1.70", "N112": "H116 1.02, Si121 1.67, Si84 1.71", "Si121": "N112 1.67, Cl122 2.04, Cl124 2.05, Cl125 2.05"}, "bader_charges_e": {"N100": -1.68, "N112": -2.02, "Si121": 2.96}, "gap_eV": {"r²SCAN+rVV10": 5.3, "HSE06-D3(BJ)": 6.0}, "band_edges_from_the_vacuum_eV": {"r²SCAN+rVV10": {"highest_filled": -6.29, "lowest_empty": -0.99}, "HSE06-D3(BJ)": {"highest_filled": -7.07, "lowest_empty": -1.07}}, "dipole_e_Å": 0.8}, {"state": "the leaving gas", "is": "a molecule of HCl", "lengths_Å": {"H120–Cl123": 1.28}, "stiff_vibrations_per_cm": [2970], "bonded_neighbours_Å": {"H120": "Cl123 1.28", "Cl123": "H120 1.28"}, "bader_charges_e": {"H120": 0.28, "Cl123": -0.28}, "homo_lumo_gap_eV": {"r²SCAN+rVV10": 7.8, "HSE06-D3(BJ)": 8.31}}]}, "structures": {"about": "Positions in Å of the reacting groups and the atoms that hold them, with the vacuum along +z. The slab is periodic in its plane, so two bonded atoms may be printed a cell apart. The minima and saddles are r²SCAN+rVV10's.", "the path's start": "Si76 -0.39 1.05 12.37; Si84 -0.31 5.90 12.69; N100 -0.30 1.84 13.88; H104 -0.94 1.51 14.60; H108 0.63 1.90 14.29; N112 -0.66 5.15 14.30; H116 -1.70 5.18 14.35; H120 -0.42 4.14 14.26; Si121 0.02 5.90 15.88; Cl122 -1.23 5.62 17.49; Cl123 1.03 3.95 16.24; Cl124 -0.97 7.78 15.29; Cl125 1.84 6.88 16.04", "saddle 1": "Si76 -0.43 1.02 12.39; Si84 -0.28 5.94 12.68; N100 -0.51 1.73 13.91; H104 -1.20 1.40 14.57; H108 0.30 2.06 14.43; N112 -0.62 5.33 14.35; H116 -1.66 5.16 14.36; H120 -0.17 4.40 14.55; Si121 -0.14 6.30 15.80; Cl122 -1.22 5.78 17.43; Cl123 0.96 3.66 16.12; Cl124 -0.96 8.13 15.26; Cl125 1.80 6.79 16.04", "saddle 2": "Si76 -0.45 0.99 12.39; Si84 -0.24 5.99 12.77; N100 -0.63 1.57 13.96; H104 -1.27 1.11 14.59; H108 0.09 2.05 14.48; N112 -0.53 5.57 14.47; H116 -1.50 5.21 14.52; H120 0.17 4.59 15.04; Si121 -0.31 6.82 15.68; Cl122 -1.41 6.29 17.29; Cl123 0.90 3.59 15.97; Cl124 -0.94 8.64 15.04; Cl125 1.64 7.01 16.16", "the path's end": "Si76 -0.41 1.01 12.37; Si84 -0.26 5.94 12.79; N100 -0.38 1.68 13.92; H104 -1.06 1.37 14.60; H108 0.52 1.80 14.37; N112 -0.53 5.52 14.46; H116 -1.46 5.09 14.55; H120 0.42 4.06 15.45; Si121 -0.26 6.70 15.67; Cl122 -1.34 6.18 17.31; Cl123 0.91 3.34 16.44; Cl124 -0.84 8.59 15.14; Cl125 1.71 6.83 16.14"}, "run_times": ["search for the step's paths with the learned potential PET-MAD and D3(BJ) (125 atoms): 10,191 s on 16 vCPUs (AMD EPYC).", "first guesses at the step's saddles with the learned potential PET-MAD and D3(BJ) (125 atoms): 432 s on 16 vCPUs (Intel Xeon).", "searches for saddles and their ends with a learned potential, and not DFT, 3 runs (125 atoms): 30 to 248 s each on one shared H100.", "relaxations with a learned potential, and not DFT, 2 runs (123 to 125 atoms): 30 to 34 s each on one shared H100.", "checks of the proposed structures with the learned potential PET-MAD and D3(BJ), 2 runs (125 atoms): 45 to 219 s each on 8 vCPUs (AMD EPYC).", "search for the lowest product with the learned potential PET-MAD and D3(BJ) (125 atoms): 328 s on 16 vCPUs (AMD EPYC).", "single points of a molecule or a capped cluster in HSE06-D3(BJ), ωB97M-V, r²SCAN+rVV10, in a triple-zeta basis, in PySCF, 8 runs (2 to 19 atoms): 6 to 234 s each on 8 vCPUs (AMD EPYC, Intel Xeon).", "CCSD(T) of a molecule or a capped cluster in a triple-zeta basis, with MP2 in a quadruple-zeta one, in PySCF, 3 runs (2 to 14 atoms): 10 to 90 s each on 8 vCPUs (AMD EPYC).", "CCSD(T) of a molecule or a capped cluster in a triple-zeta basis, with MP2 in a quadruple-zeta one, in PySCF, 5 runs (17 to 19 atoms): 463 to 1,246 s each on 16 vCPUs (AMD EPYC, Intel Xeon)."]}